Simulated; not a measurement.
{"formula": "Ba3Mo2O6N2", "space_group": "R-3m", "property": "electric field gradients and quadrupole couplings", "method": {"name": "r²SCAN", "program": "dft", "known_error": "In our tests on 74 crystals, 83 quadrupole couplings of various elements lay typically 10% from the measured ones, and within 25% four times in five, though small ones can be far off."}, "notes": ["The gradients are for atoms at rest. Vzz is the tensor's principal value of largest size. A coupling is the size of eQVzz/h, for the isotope's tabulated quadrupole moment Q (Stone, IAEA, INDC(NDS)-0833, 2021). A site's number counts its element's sites in the structure's order.", "The remaining notes are on the crystal's structure and ground state.", "In a wide-gap oxide of Ti, V, Nb, Ta, Mo or W, the gap in r²SCAN is typically 0 to 15% below the measured edge of absorption, by our tests."], "caution": "The crystal's structure or ground state is in some doubt; see the notes after the results.", "structure": {"cell": {"a": 5.99, "c": 21.422}, "sites": [["Ba", "3a", 0, 0, 0], ["Ba", "6c", 0, 0, 0.2016], ["Mo", "6c", 0, 0, 0.4068], ["O", "18h", 0.167, 0.833, 0.1017], ["N", "6c", 0, 0, 0.3263]], "relaxed_in": "r²SCAN", "starting_structure": "a calculated one from the Materials Project"}, "values": {"sites": {"Ba1": {"Vzz_1e21_V_per_m2": -20.4, "asymmetry": 0.0, "isotope": "137Ba", "quadrupole_coupling_size_MHz": 117, "highest_NQR_line_MHz": 58.3}, "Ba2": {"Vzz_1e21_V_per_m2": -18.1, "asymmetry": 0.0, "isotope": "137Ba", "quadrupole_coupling_size_MHz": 103, "highest_NQR_line_MHz": 51.7}, "Mo": {"Vzz_1e21_V_per_m2": -2.58, "asymmetry": 0.0, "isotope": "95Mo", "quadrupole_coupling_size_MHz": 1.37, "highest_NQR_line_MHz": 0.412}, "O": {"Vzz_1e21_V_per_m2": -4.21, "asymmetry": 0.0, "isotope": "17O", "quadrupole_coupling_size_MHz": 2.61, "highest_NQR_line_MHz": 0.783}, "N": {"Vzz_1e21_V_per_m2": -3.09, "asymmetry": 0.0, "Vzz_axis": "along c (towards a neighbouring Mo)", "isotope": "14N", "quadrupole_coupling_size_MHz": 1.53, "highest_NQR_line_MHz": 1.14}}}, "ground_state": {"method": "r²SCAN", "program": "dft", "energy_above_hull_meV_per_atom": 9, "magnetic_order": "none"}, "notes_on_the_results": {"notes": ["By Löwdin's projections, N's p orbital along the axis of Vzz holds 1.32 electrons, and the two across it 1.31 each on average. These counts move charge from anions to cations, so they compare only between sites with like neighbours, and to about 0.03 electron. In our tests an imbalance of under 0.2 electron followed the gradient poorly.", "The remaining notes are on the crystal's structure and ground state.", "The crystal lies 9 meV per atom above another structure of this formula, one from our own calculations in space group C2."]}, "run_times": {"this_property": ["r²SCAN single point with electric field gradients (13 atoms, 196 k-points): 26 s on 4 vCPUs (Intel Xeon).", "r²SCAN single point (13 atoms, 196 k-points): 34 s on 4 vCPUs (Intel Xeon).", "Together these used 4.0 vCPU-minutes."]}}